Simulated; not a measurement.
{"formula": "Ti2N2S", "space_group": "P6_3/mmc", "property": "orbital make-up of the electronic states", "method": {"name": "r²SCAN, with Löwdin's projections of the states", "program": "our DFT code", "known_error": "In our tests on 61 crystals, our DFT code and VASP agreed within 0.05 eV on a centre and 1 point on a share nine times in ten, but another choice of orbitals often changes a share by 10 to 60% of itself, and typically moves a centre by 0.1 eV, or by 0.3 for an early metal's d and 0.7 for a metal's p."}, "notes": ["Our DFT code projects the states on free atoms' orbitals, made orthogonal by Löwdin's method, and our own script averages over energy, so counts and shares are approximate.", "A shell's centre is the mean energy of the middle 80% of its filled states, over all its element's atoms, and its marks are the means around their 10% and 90% points. Its count includes its share of the bonds, so a formally empty shell has one too.", "What a shell has below the lowest energy that is counted, as in the 2s bands of N, O and F, is left out, so its count can be short.", "Energies are from the Fermi level, and states are counted down to −12 eV. A shell may have gaps between its marks, so its centre is a mean and needn't be a level. Weight in a distant band can pull a mark far out, and the centre too.", "Densities of states are of both spins, and are converged to about 5%, except beside narrow peaks and in dips. Those at the Fermi level are averaged over about 0.1 eV, so beside a steep edge they take in its tail.", "The rest of the states lies in shells that aren't named, such as most elements' outer s, or in no orbital, as between the atoms. Most metals' empty p shells aren't projected on, so their neighbours' counts and shares take in part of that weight."], "caution": "The crystal's structure or ground state is in some doubt; see the notes after the results.", "structure": {"cell": {"a": 3.389, "c": 12.107}, "sites": [["Ti", "4f", "1/3", "2/3", 0.1001], ["N", "4f", "1/3", "2/3", 0.568], ["S", "2b", 0, 0, 0.25]], "relaxed_in": "r²SCAN", "starting_structure": "a calculated one from the Alexandria database"}, "values": {"filled_shells": {"Ti 3d": {"electrons_per_atom": 2.2, "centre_eV": -3.98, "lower_mark_eV": -5.8, "upper_mark_eV": -1.8}, "N 2p": {"electrons_per_atom": 4.1, "centre_eV": -4.05, "lower_mark_eV": -5.9, "upper_mark_eV": -1.8}, "S 3p": {"electrons_per_atom": 4.7, "centre_eV": -3.45, "lower_mark_eV": -5.8, "upper_mark_eV": -1.4}}, "states_at_the_fermi_level_per_eV_per_atom": 0.023, "mean_states_per_eV_per_atom_in_ranges_from_the_fermi_level": {"−1.5 to 0 eV": 0.16, "−0.3 to 0 eV": 0.015, "0 to 0.3 eV": 0.048, "0 to 1.5 eV": 0.41}, "shares_at_the_fermi_level_percent": {"Ti 3d": 71, "N 2p": 18, "S 3p": 7, "the rest": 3}, "states_at_the_fermi_level_per_eV_per_atom_of_its_element": {"Ti 3d": 0.041, "N 2p": 0.01, "S 3p": 0.008}}, "ground_state": {"method": "r²SCAN", "program": "our DFT code", "energy_above_hull_meV_per_atom": 34, "magnetic_order": "none"}, "notes_on_the_results": {"notes": ["Within 1.5 eV of the Fermi level the density of states, per eV and atom and averaged over about 0.1 eV, is highest (1.22) at the upper end of that range. Within 1.5 eV of the Fermi level it is lowest (0.014) at −0.10 eV.", "The remaining notes are on the crystal's structure and ground state.", "Learned potentials relaxed some other structures of this formula and put them higher, and DFT didn't calculate them, so one may still be lower.", "The ground state's bands, in r²SCAN, touch or overlap only slightly, and that functional can close a real gap."]}, "run_times": {"this_property": ["Our DFT code, r²SCAN single point with density of states (10 atoms, 432 k-points, 2,904-point k-mesh for the density of states): 9 s on 16 vCPUs (AMD EPYC)."]}}